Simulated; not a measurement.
{"formula": "Ba4AgGe", "space_group": "C2/c", "property": "magnetic ground state among collinear orders", "method": {"name": "r²SCAN", "program": "our DFT code", "known_error": "On metals with no moment on V to Ni or in an f shell in our tests, it told rightly whether a magnet has a net moment or is an antiferromagnet in 4 of 7, gave moments to 7 of 18 that have no magnetic order, and made weak magnets' moments several times too large. Its competing phases and elements may have used any of our builds. Put on one zero, their energies agreed within 0.13 meV per atom in nine of ten, but about one magnetic run in fifty ended in another state."}, "notes": ["The moments are spins alone, and a site's is that within a sphere whose radius is about 0.4 of its atom's shortest bond.", "The polarisation is averaged over about 0.1 eV."], "caution": "Some of these results are doubtful; see the notes after them.", "structure": {"cell": {"a": 10.791, "b": 15.334, "c": 8.011, "beta": 127.8}, "sites": [["Ba", "8f", 0.1318, 0.191, 0.1009], ["Ba", "8f", 0.1946, 0.452, 0.251], ["Ag", "4e", 0, 0.002, 0.25], ["Ge", "4e", 0, 0.6335, 0.25]], "relaxed_in": "r²SCAN", "starting_structure": "a calculated one from the Alexandria database"}, "values": {"magnetic_order": "ferromagnetic", "kind_of_order_is_decided_in_this_method": false, "net_moment_μB_per_formula_unit": 0.19, "magnetisation_T": 0.009, "site_moments_μB": {"Ag": 0.06}, "spin_polarisation_at_fermi_level_percent": 15, "list_of_orders": [{"order": "parallel spins", "energy_meV_per_magnetic_atom": 0}, {"order": "no moments", "energy_meV_per_magnetic_atom": 25}]}, "ground_state": {"method": "r²SCAN", "program": "our DFT code", "energy_above_hull_meV_per_atom": null}, "repeats": [{"of": "relaxation and ground state", "report": ["VASP relaxed Ba₄AgGe again in r²SCAN, from our DFT code's structure and magnetic order, with VASP's own PAW files and energies of the elements. Our DFT code's values are in brackets.", "It has space group C2/c, with a = 10.793 Å (10.791 Å), b = 15.342 Å (15.334 Å), c = 7.998 Å (8.011 Å), β = 127.78° (127.80°), and no atom shifted by more than 0.005 Å within the cell.", "Formation energy: −0.339 eV per atom (−0.339).", "Volume: 43.62 Å³ per atom (43.64).", "Net moment: 0.19 μB per formula unit (0.19).", "Largest site moment: 0.06 μB (0.06).", "VASP gave no result for the bands, so that hasn't been repeated.", "VASP's own search ended in a state without moments. Started from the ground state's state, it keeps moments of up to 0.06 μB. On the ground state's k-mesh the state with moments is the lower, by 3.5 meV per atom. VASP's values are for the state with moments. VASP keeps the moments only when it's started from the ground state's state, which is then the lower. VASP didn't rank that order against other magnetic orders."], "run_times": {"this_calculation": ["VASP, r²SCAN single point (12 atoms, 12 k-points, spin-polarised, light settings): 10 min on 4 vCPUs (AMD EPYC).", "The learned potential PET-OMat, finite-difference Hessian to precondition DFT's relaxation, 4 runs (12 atoms): 8 to 12 s each on 4 vCPUs (AMD EPYC), summing to 43 s.", "VASP, r²SCAN relaxation, 2 runs (12 atoms): 16 min (90 k-points, 3 steps) and 17 min (40 k-points, 4 steps) on 16 vCPUs (AMD EPYC).", "VASP, r²SCAN relaxation, 2 runs (12 atoms, 168 k-points): 27 min (3 steps) and 3.7 h (spin-polarised, 6 steps) on 32 vCPUs (AMD EPYC).", "VASP, r²SCAN single point with band energies (12 atoms, 90 k-points, bands at 92 k-points): 16 min on 16 vCPUs (AMD EPYC).", "VASP, r²SCAN single point with band energies, 2 runs (12 atoms, 168 k-points, bands at 93 k-points, spin-polarised): 28 to 31 min each on 32 vCPUs (AMD EPYC).", "Together these used 178 vCPU-hours."]}}], "notes_on_the_results": {"notes": ["A rougher run with slight opposed spins ended close enough in energy to parallel spins that those may not be the lowest, so the kind of order isn't decided.", "By their coarse meshes of k-points, the list's energies can be several meV off.", "DFT often gives a metal weak moments that the real one lacks, so this one's may not be real.", "This is the lowest state found from seven collinear starts. The list's distances and energies, per Ag, are from rougher runs with fewer k-points, on the structure relaxed from parallel spins. With the two compared states relaxed and with the full k-points, the best other state lies 21 meV per Ag higher. One rougher run, whose opposed spins are slight within the atomic spheres, ended 9.7 meV per Ag above parallel spins, and isn't counted among the other states. So parallel spins may lead by less or not at all."]}}